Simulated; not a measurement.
{"formula": "SrIn2Se2S2", "space_group": "Cccm", "property": "lattice thermal conductivity", "of": {"temperature_K": 600}, "method": {"name": "the phonons' Boltzmann equation with three-phonon, four-phonon and isotope scattering, and wave-like tunnelling between branches, on forces from r²SCAN+rVV10", "program": "The DFT code, phono3py 4.13 and FourPhonon 1.3, with our own scripts for the force constants", "known_error": "In our test of r²SCAN near 300 K on 7 crystals with such strongly damped phonons, it was typically a factor of 1.4 from the measured value, and mostly too low."}, "notes": ["Se and S are ordered here on sites with like surroundings, over which a real sample may mix them at random. The conductivity is the ordered model's. Scattering by disorder is left out, so the disordered alloy's may be several times lower, above all where it mixes unlike masses.", "The conductivity is a mean over directions, for the perfect lattice as it is at 0 K, whether or not that survives to this temperature.", "The force constants were fitted to the forces in 100 randomly displaced supercells, with Born charges found by perturbation theory with r²SCAN.", "The strongest bonds set the cubic forces' share, which says little of a loosely held atom.", "The carriers' medians are weighted by the heat that each mode carries, and that of the free path needn't be the product of the other two. These medians follow whichever modes still carry the heat, so more scattering can raise them.", "Branches are counted from the lowest at each wavevector.", "The phonons' mesh has 630 wavevectors, and a listed mode's share of the heat is that of all its equivalent wavevectors together. The modes nearest Γ also stand for the longer waves that the mesh misses, so their shares, and those of the lowest frequencies, depend on the mesh. The four-phonon rates are sampled at random, so the lifetime and share of a mode that is scattered mostly that way can be far off.", "Tunnelling between branches is in the conductivity, and is left out of the shares of the heat and of the medians.", "Wavevectors q are in the reciprocal axes of the conventional cell.", "The remaining notes are on the crystal's structure and ground state.", "The gap in r²SCAN+rVV10 is typically 20 to 30% too narrow, by our tests."], "caution": "Some of these results are doubtful; see the notes after them.", "structure": {"cell": {"a": 6.661, "b": 10.644, "c": 10.784}, "sites": [["Sr", "4a", 0, 0, 0.25], ["In", "8l", 0.0028, 0.2769, 0], ["Se", "8k", 0.25, 0.25, 0.318], ["S", "8l", 0.2146, 0.0763, 0]], "relaxed_in": "r²SCAN+rVV10", "starting_structure": "a calculated one, made by putting other elements into a structure from the Materials Project or the Crystallography Open Database and relaxing it with the learned potential PET-OMat"}, "values": {"conductivity_W_per_m_K": 1.1, "conductivity_by_axis_W_per_m_K": {"a": 1.6, "b": 0.89, "c": 0.89}, "isotopically_pure_conductivity_W_per_m_K": 1.1, "conductivity_in_100_nm_grains_W_per_m_K": 0.9, "conductivity_by_axis_within_one_100_nm_grain_W_per_m_K": {"a": 1.3, "b": 0.71, "c": 0.69}, "frequency_below_which_heat_is_carried_in_100_nm_grains_cm-1": {"50%": 39, "90%": 111}, "percent_of_heat_by_the_lowest_three_branches_in_100_nm_grains": 58, "lattice_thermal_diffusivity_mm2_per_s": 0.76, "isochoric_heat_capacity_MJ_per_m3_K": 1.49, "heat_carriers": {"median_free_path_nm": 16, "median_speed_km_per_s": 1.9, "median_lifetime_ps": 8.9, "percent_of_heat_capacity_that_carries_half_the_heat": 0.82}, "frequency_below_which_heat_is_carried_cm-1": {"50%": 34, "90%": 96}, "percent_of_heat_by_frequency_cm-1": {"0 to 20": 19, "20 to 40": 42, "40 to 60": 16, "60 to 80": 9, "80 to 100": 4, "100 to 120": 3, "120 to 140": 3, "over 140": 4}, "percent_of_heat_by_branch": {"1": 20, "2": 24, "3": 22, "4": 3, "5": 4, "6": 1, "7 to 42": 25}, "modes_that_carry_the_most_heat": [{"branch": 3, "at": "q = (1/9, 0, 0)", "equivalent_wavevectors": 2, "frequency_cm-1": 26, "speed_km_per_s": 4.6, "lifetime_ps": 25, "percent_of_heat": 3.6}, {"branch": 3, "at": "q = (1/9, 1/7, 0)", "equivalent_wavevectors": 4, "frequency_cm-1": 29, "speed_km_per_s": 4.2, "lifetime_ps": 17, "percent_of_heat": 3.1}, {"branch": 3, "at": "q = (0, 0, 1/5)", "equivalent_wavevectors": 2, "frequency_cm-1": 22, "speed_km_per_s": 3.4, "lifetime_ps": 26, "percent_of_heat": 2.4}, {"branch": 2, "at": "q = (1/9, 1/7, 1/5)", "equivalent_wavevectors": 8, "frequency_cm-1": 22, "speed_km_per_s": 2.2, "lifetime_ps": 22, "percent_of_heat": 2.2}, {"branch": 3, "at": "q = (1/9, 1/7, 1/5)", "equivalent_wavevectors": 8, "frequency_cm-1": 34, "speed_km_per_s": 3.3, "lifetime_ps": 9.8, "percent_of_heat": 2.2}, {"branch": 3, "at": "q = (0, 1/7, 0)", "equivalent_wavevectors": 2, "frequency_cm-1": 15, "speed_km_per_s": 3.3, "lifetime_ps": 40, "percent_of_heat": 2.2}, {"branch": 3, "at": "q = (1/9, 0, 1/5)", "equivalent_wavevectors": 4, "frequency_cm-1": 32, "speed_km_per_s": 3.7, "lifetime_ps": 14, "percent_of_heat": 2.2}, {"branch": 2, "at": "q = (1/9, 0, 1/5)", "equivalent_wavevectors": 4, "frequency_cm-1": 20, "speed_km_per_s": 2.3, "lifetime_ps": 30, "percent_of_heat": 1.9}], "heat_capacity_weighted_anharmonic_linewidth_percent_of_frequency": 5.9, "cubic_forces_at_classical_thermal_displacements_percent_of_harmonic": 27, "four_phonon_percent_of_heat_carrying_phonons_scattering": 16, "tunnelling_percent_of_conductivity": 13}, "ground_state": {"method": "r²SCAN+rVV10", "program": "dft", "energy_above_hull_meV_per_atom": 13, "magnetic_order": "none"}, "notes_on_the_results": {"notes": ["The conductivity would be 19% higher without four-phonon scattering, and 1% lower in the relaxation-time approximation.", "Our own correction for the longest sound waves, which phono3py's mesh samples poorly, gives 12% of the conductivity.", "The grains' walls are taken to scatter every phonon. The conductivity in grains includes 0.15 W/(m K) of tunnelling, which was calculated again with the walls' scattering added to the modes' widths. The values by axis within one grain include tunnelling.", "Tunnelling isn't calculated again for the mean values without four-phonon scattering and with one isotope of each element, but is held at 0.15 W/(m K).", "By the fitted force constants, the lowest optical mode at Γ is 47 cm⁻¹, with 55% of its kinetic energy on In and 45% on Se; and the lowest mode of the waves that double the cell, at q = (0, 0, 1/2), is 28 cm⁻¹, with 44% of its kinetic energy on In, 29% on Se, 17% on Sr and 10% on S. Under 40 cm⁻¹ the fit can be off by tens of cm⁻¹, and can hide a weak instability. A mode can be low because its atoms are heavy, so these shares needn't show which atom is held most loosely.", "At 600 K its phonons are strongly damped. Heat then also shifts their frequencies, which is left out, and can change the value by a third or more.", "A separate calculation of its harmonic spectrum, by frozen waves, found no imaginary mode at its own wavevectors."]}, "run_times": {"this_property": ["Drawing of randomly displaced supercells: 3 s on 4 vCPUs (AMD EPYC).", "r²SCAN+rVV10 single point, 104 runs: from 8 s (42 atoms, 6 k-points) to 40 s (70 atoms, 12 k-points) on 16 vCPUs, summing to 31 min.", "r²SCAN DFPT permittivity and Born charges with their ground state (14 atoms, 48 k-points, further k-points of its own for the field's response): 24 s on 16 vCPUs (AMD EPYC).", "phono3py and FourPhonon, phonon Boltzmann transport with three-phonon scattering and randomly sampled four-phonon processes, after a fit of force constants to given forces (14 atoms, 630 three-phonon q-points): 6.4 min on 16 vCPUs (AMD EPYC).", "Together these used 10 vCPU-hours."]}}